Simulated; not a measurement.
{"property": "adsorption energy", "adsorbate": "XeF2", "adsorbate_name": "xenon difluoride", "adsorbate_formula": "F2Xe", "surface": "bare Ru(0001)", "series": ["Adsorption of fluorinating gases on bare Ru(0001), changing the gas", "Adsorption of XeF2 on the close-packed faces of bare metals, changing the metal", "Adsorption of XeF2 on the metals, nitrides and oxides that meet in selective deposition, changing the surface", "Adsorption of XeF2 on Ru(0001), changing how the surface is ended"], "definition": "The energy of the slab with one adsorbate, less those of the relaxed clean slab and the free adsorbate, so that a negative one means binding. It has no zero-point, thermal or spin–orbit term.", "method": "Plane-wave PAW DFT, with a dipole correction and Gaussian smearing of 0.2 eV, extrapolated to none. r²SCAN+rVV10 relaxed the slabs at a cutoff of 570 eV with a shifted 2×2 mesh, and their energies are single points with a shifted 3×3 mesh. rev-vdW-DF2 and vdW-DF2 each relaxed the lowest structure and its references again, with no search of its own (so a looser form may be lower in it) and with the slab scaled to its own lattice, at 510 eV (570 for vdW-DF2). The free adsorbate is in a box, at Γ with 0.01 eV of smearing. The DFT code's cutoffs are the middle of a smooth edge, and its single points have its search for lower electronic states. The slab's runs have no spin.", "slab": "The slab was cut from the bulk crystal, with 4 atomic layers. The lowest 2 are held at the bulk's places. Its cell has 64 Ru, and one adsorbate on one side, which is 0.99 per nm².", "search": "The learned potential PET-MAD with D3 and another learned potential proposed poses from 208 starts and 24 further moves. DFT took a few steps in 8 trials, and went on to relax 2. The search was for the whole molecule, and didn't look for its reactions, whose products may lie much lower. Starts were put in contact, so a barrier may lie between the gas and a structure here.", "known_errors": "Against 21 measured energies of atoms, CH₃, CO and NO on late transition metals, most at a higher coverage than ours, r²SCAN+rVV10 failed our check. It missed them by 0.55 eV on average (23% of their mean), always binding too strongly, and changes between like cases by 0.14 eV (38%). The other methods' errors in the energies were 20% in rev-vdW-DF2, 8% in vdW-DF2 and 8% in RPBE. For CO and NO alone r²SCAN+rVV10's error was 51%, and it put CO on another site on 4 of 5 metals where it is measured on top. None of those adsorbates had F or Xe. Against the RPA on its own structures, on Cu, Ru, Mo and TiN, r²SCAN+rVV10 bound molecules more strongly by 0.42 eV on average (44%, in 38 cases), and atoms and radicals by 0.45 eV (12%, in 17). rev-vdW-DF2 did so by 21% and 13%. In 70 random cases, two searches that were at least as thorough as this one differed by over 0.05 eV in five (by up to 1.2 eV, or about 50%), and in a sixth only one of them found a minimum with the molecule whole. So a lower structure is missed in a few per cent or more. In 25 cases, 1.3 to 2 times the area moved the energy by 0.02 eV on average (1%), and 0.19 at most. On ten metallic faces two more held layers moved CO's and O's energies by 0.06 eV on average (2%), and by 0.13 at most.", "outcome": "No start stayed whole when DFT relaxed it, even one that began with no bond to the surface, so there is no value for the whole adsorbate. The rest is for the lowest product of those starts or of the same at other sites, which needn't be the lowest that there is.", "energy_of_that_product_eV": {"r²SCAN+rVV10": -5.58, "rev-vdW-DF2": -4.85, "vdW-DF2": -4.91}, "agreement": "The 3 functionals agree on the sign. They span 0.73 eV, or 13% of r²SCAN+rVV10's value.", "in_r²SCAN+rVV10": {"geometry": {"about": "A bond here is a distance within 0.4 Å of the sum of two covalent radii, or 0.3 Å with H.", "binding": "It is split into Xe (bonded to the surface's Ru) and 2 × F (bonded to the surface's Ru). Within the adsorbate 2 Xe–F bonds opened.", "bonds_to_the_surface": {"adsorbate Xe (which had bonds to 2 F) to surface Ru": {"ang": [2.93], "bond_index_ICOBI": [0.17]}, "adsorbate F (which had bonds to 1 Xe) to surface Ru": {"ang": [2.22, 2.24, 2.26, 2.27, 2.28, 2.3], "bond_index_ICOBI": [0.18, 0.17, 0.16, 0.15, 0.15, 0.14]}}, "height_of_its_lowest_F_over_the_outermost_Ru_ang": 1.65, "largest_move_in_the_slab_but_for_H_ang": {"Ru": 0.04}, "shortest_distance_to_its_periodic_images_ang": 6.22}, "rVV10's_term_within_the_whole_eV": -0.39, "bader_charges_e": {"net_on_the_adsorbate's_atoms": -1.27, "at_its_closest_bonds_before_and_after": {"adsorbate Xe (which had bonds to 2 F)": [1.21, 0.1], "adsorbate F (which had bonds to 1 Xe)": [-0.6, -0.68], "surface Ru": [-0.06, -0.01]}}, "dipole_of_the_free_adsorbate_debye": 0.0, "work_function_clean_and_covered_eV": [5.15, 4.81], "d_band_centre_of_the_clean_site_from_the_fermi_level_eV": {"Ru": -1.59}, "structure": {"about": "In Å, from the slab's nearest atom, with z along the outward normal.", "cell_ang": [[10.788, 0.0, 0.0], [-5.394, 9.343, 0.0], [0.0, 0.0, 27.0]], "adsorbate": ["Xe 1.40 2.36 2.94", "F -1.25 0.79 1.66", "F 4.05 3.92 1.65"], "nearest_atoms_of_the_slab": ["Ru 0.00 0.00 0.00", "Ru 2.75 4.68 -0.01", "Ru -1.34 2.32 0.00", "Ru 5.41 4.67 -0.01", "Ru 4.09 2.36 -0.01", "Ru -2.66 0.01 0.01", "Ru 1.38 2.34 0.01", "Ru 4.07 7.01 -0.02", "Ru 6.77 2.34 -0.02", "Ru -1.32 0.78 -2.09"]}}, "as_the_other_functionals_relaxed_it": {"rev-vdW-DF2": {"lattice_longer_by_percent": 0.5, "bond_from_its_Xe_to_Ru_ang": 2.95}, "vdW-DF2": {"lattice_longer_by_percent": 3.6, "binding": "It is split into Xe (with no bond to the surface) and 2 × F (bonded to the surface's Ru). Within the adsorbate 2 Xe–F bonds opened.", "bond_from_its_F_to_Ru_ang": 2.29}}, "orbital_levels_from_the_vacuum_eV": {"about": "An empty level within 1.2 eV of the vacuum is left out.", "r²SCAN+rVV10": {"free_adsorbate": {"highest_filled": -8.55, "lowest_empty": -3.85}}}, "runs_below": "They are those on the slab with its adsorbate, and any that ran out of memory. The references' had like inputs, and are left out with their warnings. The first steps were stopped after six on purpose, which the DFT code can call a failure.", "run_times": ["relaxations with a learned potential, and not DFT (67 atoms): 27 s on one shared H100.", "search for poses with the learned potential PET-MAD-S 1.6.0 and D3 (67 atoms): 491 s on 16 vCPUs (AMD EPYC).", "r²SCAN+rVV10 first steps from several poses in the DFT code, 3 runs (67 atoms): 192 to 973 s each on 8 vCPUs (AMD EPYC, Intel Xeon).", "r²SCAN+rVV10 relaxation, 2 runs (67 atoms): 180 to 725 s each on 8 vCPUs (AMD EPYC, Intel Xeon).", "r²SCAN+rVV10 single point (67 atoms): 1,139 s on 8 vCPUs (Intel Xeon).", "rev-vdW-DF2 relaxation (67 atoms): 122 s on 8 vCPUs (AMD EPYC).", "rev-vdW-DF2 single point (67 atoms): 85 s on 8 vCPUs (AMD EPYC).", "vdW-DF2 relaxation (67 atoms): 416 s on 8 vCPUs (AMD EPYC).", "vdW-DF2 single point (67 atoms): 91 s on 8 vCPUs (AMD EPYC)."]}